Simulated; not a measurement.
{"formula": "Zr5C4O", "space_group": "Immm", "property": "relaxed structure and formation energy", "method": {"name": "r²SCAN", "program": "dft", "known_error": "On alloys and other crystals with few anions or none in our tests, it missed measured formation enthalpies by 0.05 eV per atom and volumes by 1.5% on average. Its competing phases and elements may have used one too. Put on one zero, their energies agreed within 0.13 meV per atom in nine of ten, but about one magnetic run in fifty ended in another state."}, "notes": ["A learned potential took the relaxation's first steps, and DFT finished it. No distortion of lower symmetry was looked for, except any that an order of spins or orbitals brings, so the crystal may be unstable against one.", "The hull is built from a list of measured and predicted phases of these elements, in the same method. Most of those were relaxed by a learned potential and then loosely by DFT, which in a few left the potential's cell as it was.", "In our tests the cohesive energies of 22 transition metals missed by 0.4 eV per atom on average, and a compound carries its elements' errors in proportion.", "The states at the Fermi level are averaged over about 0.1 eV.", "A label such as Zr1 counts that element's sites, in the structure's order.", "The formation energy is relative to ω-Zr (lower in r²SCAN than its usual form), graphite and O₂ molecules.", "Our list of phases has no other structure of this formula, so none was compared."], "structure": {"cell": {"a": 3.322, "b": 4.671, "c": 16.646}, "sites": [["Zr", "2a", 0, 0, 0], ["Zr", "4i", 0, 0, 0.2], ["Zr", "4i", 0, 0, 0.3933], ["C", "4j", 0.5, 0, 0.0973], ["C", "4j", 0.5, 0, 0.3028], ["O", "2d", 0.5, 0, 0.5]], "relaxed_in": "r²SCAN", "before_relaxation": {"source": "a calculated one from the Alexandria database", "space_group": "Immm", "cell": {"a": 3.337, "b": 4.697, "c": 16.691}, "sites": [["Zr", "2a", 0, 0, 0], ["Zr", "4i", 0, 0, 0.1999], ["Zr", "4i", 0, 0, 0.3934], ["C", "4j", 0.5, 0, 0.0978], ["C", "4j", 0.5, 0, 0.3022], ["O", "2d", 0.5, 0, 0.5]]}}, "values": {"formation_energy_eV_per_atom": -1.427, "energy_above_hull_meV_per_atom": 13, "cohesive_energy_eV_per_atom": 7.6, "band_gap_eV": 0.0, "states_at_fermi_level_per_eV_per_atom": 0.2, "unenhanced_sommerfeld_coefficient_mJ_per_K2_per_mol_of_atoms": 0.47, "density_g_per_cm3": 6.69, "volume_Å3_per_atom": 12.92, "magnetic_order": "none", "dimensions_of_bonding": 3, "is_polar": false, "nearest_neighbours_Å": {"Zr–C": 2.24, "Zr–O": 2.34}, "neighbours": {"Zr1": "4 C at 2.32 Å and 2 O at 2.34 Å [ZrC₄O₂ octahedron]", "Zr2": "6 C (2 at 2.34 and 4 at 2.38 Å) [ZrC₆ octahedron]", "Zr3": "4 C (2 at 2.24 and 2 at 2.34 Å) and 2 O at 2.43 Å [ZrC₄O₂ octahedron, angles 86 to 96°]", "C1": "6 Zr (2 at 2.32, 2 at 2.34 and 2 at 2.38 Å)", "C2": "6 Zr (2 at 2.24, 2 at 2.34 and 2 at 2.38 Å)", "O": "6 Zr (2 at 2.34 and 4 at 2.43 Å)"}, "shortest_distances_of_other_pairs_Å": {"Zr–Zr": 3.22}, "lowest_mixture_of_other_formulas": [{"formula": "Zr6C5O", "space_group": "C2/m", "share_of_atoms": 0.8, "formation_energy_eV_per_atom": -1.377, "structure_is_from": "Alexandria"}, {"formula": "Zr3C2O", "space_group": "C2/m", "share_of_atoms": 0.2, "formation_energy_eV_per_atom": -1.69, "structure_is_by_analogy": true}], "energy_above_that_mixture_meV_per_atom": 13}, "notes_on_the_results": {"notes": ["The relaxed crystal is itself among the listed phases, one from Alexandria.", "No lower state came from starting with parallel spins."]}, "run_times": {"relaxation_and_ground_state": ["The learned potential PET-MAD, first guess at the structure, which DFT may not use (10 atoms): 14 s on 4 vCPUs (AMD EPYC).", "r²SCAN single point, 5 runs (10 atoms): from 9 s (80 k-points, spin-polarised) to 20 s (675 k-points) on 4 vCPUs (AMD EPYC), summing to 67 s.", "r²SCAN relaxation, 2 runs (10 atoms): 8 s (336 k-points, 5 steps) and 12 s (675 k-points, 4 steps) on 16 vCPUs (AMD EPYC).", "r²SCAN single point with band energies (10 atoms, 336 k-points, bands at 286 k-points): 14 s on 16 vCPUs (AMD EPYC).", "Together these used 14 vCPU-minutes."]}}